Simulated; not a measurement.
{"formula": "Ba2Au4Ge3As", "space_group": "P-4m2", "property": "electric field gradients and quadrupole couplings", "method": {"name": "r²SCAN", "program": "dft", "known_error": "These runs use's own PAW data, which differ from the ground state's."}, "notes": ["The gradients are for atoms at rest. Vzz is the tensor's principal value of largest size. A coupling is the size of eQVzz/h, for the isotope's tabulated quadrupole moment Q (Stone, IAEA, INDC(NDS)-0833, 2021). A site's number counts its element's sites in the structure's order.", "Spin–orbit coupling is left out, which can move the gradients at and beside Au. In our tests it moved some heavy elements' by next to nothing, and Bi's in Bi₂Se₃ by over half."], "caution": "Some of these results are doubtful; see the notes after them.", "structure": {"cell": {"a": 4.676, "c": 10.477}, "sites": [["Ba", "2g", 0, 0.5, 0.2505], ["Au", "1a", 0, 0, 0], ["Au", "1b", 0.5, 0.5, 0], ["Au", "2g", 0, 0.5, 0.6249], ["Ge", "1c", 0.5, 0.5, 0.5], ["Ge", "2g", 0, 0.5, 0.875], ["As", "1d", 0, 0, 0.5]], "relaxed_in": "r²SCAN", "starting_structure": "a calculated one from the Alexandria database"}, "values": {"sites": {"Ba": {"Vzz_1e21_V_per_m2": -1.22, "asymmetry": 0.72, "isotope": "137Ba", "quadrupole_coupling_size_MHz": 6.94, "highest_NQR_line_MHz": 3.75}, "Au1": {"Vzz_1e21_V_per_m2": -1.51, "asymmetry": 0.0, "Vzz_axis": "along c", "isotope": "197Au", "quadrupole_coupling_size_MHz": 19.9, "highest_NQR_line_MHz": 9.97}, "Au2": {"Vzz_1e21_V_per_m2": -2.79, "asymmetry": 0.0, "Vzz_axis": "along c", "isotope": "197Au", "quadrupole_coupling_size_MHz": 36.8, "highest_NQR_line_MHz": 18.4}, "Au3": {"Vzz_1e21_V_per_m2": -2.89, "asymmetry": 0.63, "Vzz_axis": "along c (towards a neighbouring Ge)", "isotope": "197Au", "quadrupole_coupling_size_MHz": 38.2, "highest_NQR_line_MHz": 20.3}, "Ge1": {"Vzz_1e21_V_per_m2": -11.2, "asymmetry": 0.0, "isotope": "73Ge", "quadrupole_coupling_size_MHz": 53.1, "highest_NQR_line_MHz": 8.85}, "Ge2": {"Vzz_1e21_V_per_m2": -1.37, "asymmetry": 0.93, "isotope": "73Ge", "quadrupole_coupling_size_MHz": 6.51, "highest_NQR_line_MHz": 1.01}, "As": {"Vzz_1e21_V_per_m2": -10.4, "asymmetry": 0.0, "isotope": "75As", "quadrupole_coupling_size_MHz": 78.2, "highest_NQR_line_MHz": 39.1}}}, "ground_state": {"method": "r²SCAN", "program": "dft", "energy_above_hull_meV_per_atom": 71, "magnetic_order": "none"}, "notes_on_the_results": {"notes": ["At Au1, a coarser mesh of k-points changes the gradient by 6%.", "At Au2, a coarser mesh of k-points changes the gradient by 8%.", "By Löwdin's projections in the DFT code, Au1's d orbitals hold 9.61 electrons, and dxy + dx²−y² − (dxz + dyz)/2 − dz² is 0.00, with z along the axis of Vzz; Au2's d orbitals hold 9.61 electrons, and dxy + dx²−y² − (dxz + dyz)/2 − dz² is 0.00, with z along the axis of Vzz; Au3's d orbitals hold 9.55 electrons, and dxy + dx²−y² − (dxz + dyz)/2 − dz² is −0.01, with z along the axis of Vzz. These counts move charge from anions to cations, so they compare only between sites with like neighbours, and to about 0.03 electron. A positive imbalance makes Vzz more positive, but uneven p orbitals, which aren't counted, often outweigh it.", "The gradient at Au1, Au2 and Au3 is less sure than the known error says. Those of linear gold(I) were 11 to 38% too small, and those of square-planar gold(III) up to 1.9 mm/s off, most of all where the measured one is near zero.", "At Ba, Ge1, Ge2 and As, a coarser mesh of k-points may change the gradient by up to a quarter, or by 0.04 × 10²¹ V/m² where it is small.", "Where the asymmetry is near 1, Vzz's sign and axis say little."]}, "run_times": {"this_property": ["r²SCAN single point with electric field gradients (10 atoms, 1,690 k-points): 3.0 min on 4 vCPUs (Intel Xeon).", "r²SCAN single point with electric field gradients on a coarser k-mesh as a check (10 atoms, 784 k-points): 62 s on 4 vCPUs (Intel Xeon).", "r²SCAN single point (10 atoms, 384 k-points): 86 s on 4 vCPUs (Intel Xeon).", "Together these used 22 vCPU-minutes."]}}